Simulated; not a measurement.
{"formula": "Ba2PrRuO6", "space_group": "C2/m", "property": "effective masses", "method": {"name": "r²SCAN without spin–orbit coupling or phonons, as the bare bands' conductivity masses, averaged over each edge's carriers at 300 K", "program": "Our DFT code and BoltzTraP2 26.3.1", "known_error": "We have no test on magnets or on bands as narrow as its holes', whose masses depend strongly on the functional, and whose real carriers often hop as small polarons."}, "notes": ["A carrier's mass is the harmonic mean over directions.", "The distance to the next band is the least at one k-point, among the states within 0.1 eV of the edge.", "The masses are averaged over magnetic domains.", "Real 4f levels, which are left out, can lie within the gap, and then take the place of a band edge.", "The moments are held in their order, which a real crystal may have lost at 300 K. Another order, even of nearly the same energy, can halve or double a heavy mass.", "The remaining notes are on the crystal's structure and ground state.", "Pr is calculated as trivalent, with its 4f electrons held in the core, so their moment and levels are left out. Its PAW file is pslibrary's, regenerated with an added f projector that was set by agreement with VASP.", "r²SCAN can choose the wrong magnetic order, or give one to a crystal that really has none."], "caution": "Some of these results are doubtful; see the notes after them.", "values": {"electron_mass_mₑ": 0.89, "electron_masses_by_direction_mₑ": {"normal to the bc plane": 0.6, "along c": 1.2, "along b": 1.2}, "electron_density_of_states_mass_mₑ": 1.6, "effective_density_of_conduction_states_at_300_K_per_cm3": 5e+19, "distance_to_the_next_conduction_band_of_its_spin_eV": 0.43, "hole_mass_mₑ": 3.8, "hole_masses_by_direction_mₑ": {"normal to the bc plane": 2.5, "along c": 5.1, "along b": 5.1}, "hole_density_of_states_mass_mₑ": 4.8, "effective_density_of_valence_states_at_300_K_per_cm3": 2.7e+20, "distance_to_the_next_valence_band_of_its_spin_eV": 0.17}, "structure": {"cell": {"a": 10.431, "b": 6.018, "c": 6.075, "beta": 125.27}, "sites": [["Ba", "4i", 0.2482, 0, 0.7453], ["Pr", "2a", 0, 0, 0], ["Ru", "2d", 0, 0.5, 0.5], ["O", "4i", 0.2731, 0, 0.2229], ["O", "8j", 0.0266, 0.2706, 0.3007]], "relaxed_in": "r²SCAN", "starting_structure": "a calculated one from the Materials Project"}, "ground_state": {"method": "r²SCAN", "program": "our DFT code", "energy_above_hull_meV_per_atom": 0, "magnetic_order_without_4f_moments": "antiferromagnetic"}, "notes_on_the_results": {"notes": ["The gap of these bands, 1.10 eV, is well under HSE06's, 2.37, so their edges may be other states than the real ones, or have other shapes.", "The magnetic cell is twice as large as the crystal's primitive cell. That folds the bands, so the next band can be the same one, brought from another wavevector.", "The remaining notes are on the crystal's structure and ground state.", "Without a U, the gap in r²SCAN of a compound with moments on an open d shell can be several times too narrow.", "The ground state leaves out spin–orbit coupling, which is strong on Ru, and can change or remove the moments, and with them the order and any gap."]}, "run_times": {"this_property": ["Our DFT code, r²SCAN single point with band energies, 5 runs (20 atoms, 108 k-points, spin-polarised): from 29 s (bands at 98 k-points) to 49 s (bands at 295 k-points) on 16 vCPUs (AMD EPYC), summing to 3.4 min.", "BoltzTraP2, band interpolation and Boltzmann transport (20 atoms, 10 bands, 615 irreducible k-points): 7 s on 4 vCPUs (Intel Xeon).", "Together these used 54 vCPU-minutes."]}}